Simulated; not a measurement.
{"formula": "Cs3LaF7", "space_group": "Cm", "property": "electric field gradients and quadrupole couplings", "method": {"name": "r²SCAN", "program": "dft", "known_error": "In our tests on 74 crystals, none a known magnet or with a U, 83 quadrupole couplings lay typically 10% from the measured ones, but small ones can be far off, and in four salts with nearly degenerate d orbitals Fe's Mössbauer splittings were mostly 1.6 to 3 times too large."}, "notes": ["The gradients are for atoms at rest. Vzz is the tensor's principal value of largest size. A coupling is the size of eQVzz/h, for the isotope's tabulated quadrupole moment Q (Stone, IAEA, INDC(NDS)-0833, 2021). A site's number counts its element's sites in the structure's order.", "The gradients are those of the magnetic state, whose order, uneven filling of the orbitals or slight distortion can give a site a gradient or an asymmetry that the structure's symmetry forbids. Where it makes a site's atoms differ, the largest is given. An NQR line leaves out the hyperfine field of that order, which would split it.", "The remaining notes are on the crystal's structure and ground state.", "Where the moments lie on non-metals, the gap in r²SCAN can be far narrower than a hybrid functional's.", "r²SCAN can choose the wrong magnetic order, or give one to a crystal that really has none."], "caution": "Some of these results are doubtful; see the notes after them.", "values": {"sites": {"Cs1": {"Vzz_1e21_V_per_m2": 14.5, "asymmetry": 0.35, "isotope": "133Cs", "quadrupole_coupling_size_MHz": 1.2, "highest_NQR_line_MHz": 0.254}, "Cs2": {"Vzz_1e21_V_per_m2": 12.1, "asymmetry": 0.85, "isotope": "133Cs", "quadrupole_coupling_size_MHz": 1.0, "highest_NQR_line_MHz": 0.198}, "La": {"Vzz_1e21_V_per_m2": 9.6, "asymmetry": 0.76, "Vzz_axis": "at 61° to its shortest bond (to F)", "isotope": "139La", "quadrupole_coupling_size_MHz": 47.8, "highest_NQR_line_MHz": 9.62}, "F1": {"Vzz_1e21_V_per_m2": 22.8, "asymmetry": 0.05}, "F2": {"Vzz_1e21_V_per_m2": 0.64, "asymmetry": 0.1}, "F3": {"Vzz_1e21_V_per_m2": 0.59, "asymmetry": 0.07}, "F4": {"Vzz_1e21_V_per_m2": -0.45, "asymmetry": 0.69}, "F5": {"Vzz_1e21_V_per_m2": 12.3, "asymmetry": 0.08}}}, "structure": {"cell": {"a": 9.859, "b": 9.025, "c": 7.627, "beta": 125.84}, "sites": [["Cs", "2a", 0, 0, 0], ["Cs", "4b", -0.014, 0.2749, 0.4499], ["La", "2a", 0.4816, 0, 0.9439], ["F", "2a", 0.2421, 0, 0.5582], ["F", "2a", 0.326, 0, 0.084], ["F", "2a", 0.6406, 0, 0.8092], ["F", "4b", 0.1327, 0.313, 0.191], ["F", "4b", 0.3527, 0.2256, 0.7237]], "relaxed_in": "r²SCAN", "starting_structure": "a calculated one from the Alexandria database"}, "ground_state": {"method": "r²SCAN", "program": "dft", "energy_above_hull_meV_per_atom": 72, "magnetic_order": "ferromagnetic", "kind_of_order_is_decided_in_this_method": false}, "notes_on_the_results": {"notes": ["Where the asymmetry is near 1, Vzz's sign and axis say little.", "The remaining notes are on the crystal's structure and ground state.", "The crystal's relaxation moved far from the starting structure.", "The magnetic order is undecided, since the lowest states are too close to rank with confidence."]}, "run_times": {"this_property": ["r²SCAN single point with electric field gradients (11 atoms, 144 k-points, spin-polarised): 41 s on 16 vCPUs (Intel Xeon)."]}}